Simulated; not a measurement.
{"formula": "Ta2NbIr", "space_group": "P4_2/mmc", "property": "Bader charges", "method": {"name": "r²SCAN, with Bader's analysis of the density", "program": "our DFT code", "known_error": "In our tests on over 100 crystals, our DFT code's and VASP's mean charges of an element differed by 0.01 e in the median, and by about 0.3 e at most, in perchlorates, where our DFT code's match a calculation with all the electrons."}, "notes": ["A Bader charge is not an oxidation state: in a salt it's usually smaller, and in an alloy it also counts how the atoms share the space.", "Our own script averages the atoms' charges, and gives any maximum of the density on a bond between two like atoms of a non-metal or metalloid to those atoms.", "Electrons between the atoms, as in an electride, count as an atom's unless the density has a maximum there.", "The values leave out spin–orbit coupling."], "values": {"mean_charges_e": {"Ta": 0.75, "Nb": 0.81, "Ir": -2.31}, "mean_basin_volumes_Å3": {"Ta": 15.1, "Nb": 14.4, "Ir": 23.4}}, "structure": {"cell": {"a": 5.16, "c": 5.11}, "sites": [["Ta", "4j", 0.2494, 0, 0], ["Nb", "2f", 0.5, 0.5, 0.25], ["Ir", "2c", 0, 0.5, 0]], "relaxed_in": "r²SCAN", "starting_structure": "a calculated one from the Open Quantum Materials Database"}, "ground_state": {"method": "r²SCAN", "program": "our DFT code", "energy_above_hull_meV_per_atom": 0, "magnetic_order": "none"}, "run_times": {"this_property": ["Our DFT code, r²SCAN single point with Bader charges (8 atoms, 640 k-points): 29 s on 4 vCPUs (AMD EPYC)."]}}